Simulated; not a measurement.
{"formula": "RbMnPO4", "space_group": "P2_1", "property": "effective masses", "method": {"name": "r²SCAN+U without spin–orbit coupling or phonons, as the bare bands' conductivity masses, averaged over each edge's carriers at 300 K", "program": "The DFT code and BoltzTraP2 26.3.1"}, "notes": ["A carrier's mass is the harmonic mean over directions.", "The distance to the next band is the least at one k-point, among the states within 0.1 eV of the edge.", "The moments are held in their order, which a real crystal may have lost at 300 K. Another order, even of nearly the same energy, can halve or double a heavy mass.", "Values are capped at 50 mₑ. A heavier mass is only rough, and the interpolation's noise can make it far too light.", "These masses can depend strongly on the U, and with the same U two codes differed by a quarter in one of our tests. Real carriers in such a crystal may hop as small polarons, which are left out.", "Coordinates of k are in the reciprocal axes of the conventional cell.", "The remaining notes are on the crystal's structure and ground state.", "In our tests on oxides of divalent Mn or Ni, the gap in r²SCAN with a U was mostly too narrow, by up to 1.8 eV.", "r²SCAN+U can choose the wrong magnetic order, or give one to a crystal that really has none."], "caution": "Some of these results are doubtful; see the notes after them.", "values": {"electron_mass_mₑ": 0.51, "electron_masses_by_direction_mₑ": {"at 19° from [10−1]": 0.52, "across that direction": 0.5}, "electron_density_of_states_mass_mₑ": 0.5, "effective_density_of_conduction_states_at_300_K_per_cm3": 8.9e+18, "conduction_bottom_at": "Γ", "distance_to_the_next_conduction_band_of_its_spin_eV": 1.37, "hole_mass_mₑ": 4.9, "hole_masses_by_direction_mₑ": {"along b": 1.6, "at 17° from [10−1]": "over 50", "at 18° from [101]": "over 50"}, "hole_density_of_states_mass_mₑ": 9.2, "effective_density_of_valence_states_at_300_K_per_cm3": 7e+20, "valence_top_at": "zone-boundary point k = (0.5, 0, 0)", "distance_to_the_next_valence_band_of_its_spin_eV": 0.38}, "structure": {"cell": {"a": 8.991, "b": 5.451, "c": 9.14, "beta": 90.56}, "sites": [["Rb", "2a", 0.0094, 0, 0.2012], ["Rb", "2a", 0.4891, 0.4584, 0.6907], ["Mn", "2a", 0.1612, 0.015, 0.5686], ["Mn", "2a", 0.3265, 0.4534, 0.091], ["P", "2a", 0.2048, 0.4731, 0.4236], ["P", "2a", 0.3014, 0.9554, 0.8993], ["O", "2a", 0.0518, 0.3884, 0.4848], ["O", "2a", 0.1884, 0.0631, 0.7889], ["O", "2a", 0.1879, 0.5337, 0.2598], ["O", "2a", 0.2652, 0.6962, 0.5073], ["O", "2a", 0.2675, 0.6801, 0.9231], ["O", "2a", 0.2867, 0.0913, 0.047], ["O", "2a", 0.3067, 0.2497, 0.4505], ["O", "2a", 0.4599, -0.0139, 0.8391]], "relaxed_in": "r²SCAN+U (U = 1.7 eV on Mn)", "starting_structure": "a calculated one from the Materials Project"}, "ground_state": {"method": "r²SCAN+U", "program": "dft", "energy_above_hull_meV_per_atom": 0, "magnetic_order": "antiferromagnetic"}, "notes_on_the_results": {"notes": ["The valence band comes within 0.02 eV of its top at Γ too.", "Holes, whose edge lies at the zone-boundary point k = (0.5, 0, 0): 1.65 mₑ along b, 23000 at 17° from [10−1] and 41000 at 18° from [101], with a harmonic mean of 4.94. Their band comes within 0.02 eV of that edge at Γ, where the gap counts as direct. Their density-of-states mass, with all bands and valleys, is 9.17 mₑ. At the edge's own wavevector, the next band of its spin lies 0.50 eV lower. Among the states within 0.1 eV of the edge, that vertical distance falls to about 0.38 eV.", "The remaining notes are on the crystal's structure and ground state.", "In rougher runs, whose k-points may differ, another magnetic order has nearly the lowest one's energy, and a gap in r²SCAN+U that is about 0.3 eV narrower."], "on_the_method": {"known_error": "We have no test on magnets or on bands as narrow as its holes', whose masses depend strongly on the functional and the U, and whose real carriers often hop as small polarons."}}, "run_times": {"this_property": ["r²SCAN+U single point with band energies, 5 runs (28 atoms, 90 k-points, spin-polarised): from 99 s (bands at 68 k-points) to 3.4 min (bands at 320 k-points) on 16 vCPUs (AMD EPYC), summing to 13 min.", "BoltzTraP2, band interpolation and Boltzmann transport (28 atoms, 6 bands, 496 irreducible k-points): 6 s on 4 vCPUs (AMD EPYC).", "Together these used 3.5 vCPU-hours."]}}